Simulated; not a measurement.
{"material": "amorphous SiO₂/largely crystalline HfO₂ with an oxide layer of 50% Ce and 50% Po", "family": "dipole layers between amorphous silica and largely crystalline hafnia", "design": {"dopant": "Ce", "codopant": "Po", "share": 50}, "added_cations_1e14_per_cm2": {"Ce": 3.63, "Po": 3.63}, "method": "Learned potentials made this structure. NEP89 quenched the two films, and PET-MAD relaxed them, and then, with every mass set to 25 u, melted the middle of the stack at 5000 K, held it at 3200 K for 4.5 ps, cooled it to 1400 K in 9 ps and then to 100 K, and relaxed it. r²SCAN at 500 eV (PAW, Γ point, dipole correction) then relaxed it for up to 12 steps, towards 0.12 eV/Å. Atoms tagged 0 stayed where the potentials put them, and those tagged 2 moved as one body. The undoped stacks' and crystalline oxides' values were calculated beforehand in the DFT code, with the same PAW files. A threshold shift is the vacuum step of a blank, which is the same stack with a layer of HfO₂, less this stack's.", "check_against_measurements": "This method missed its check: for six elements, differences between mean shifts were 0.32 V off, where 0.25 was allowed and predicting no change gives 0.44. That supports a large change's direction, and not its size. The other quantities are unchecked. No measured shift was compared for Ce. No measured shift was compared for Po.", "limits": "There is no silicon channel, gate metal or fixed charge, and the layer was put at the interface by hand. The potentials have no explicit long-range electrostatics. PET-MAD's energies favour large dipoles more than r²SCAN's do, so it probably exaggerates differences between layers. The slab's free faces can set its gap. The melt's height is fixed by an assumed volume for each oxide, which the added thickness mostly repeats.", "note": "This is one small glass. Its step scatters from glass to glass by 0.6 to 1.2 V, depending on the layer, so only the mean of many is a prediction. A state's shares are as the DFT code divides it among the atoms, and another division would give other shares.", "zero_of_the_shifts": "The blank only adds HfO₂ to HfO₂, which should shift nothing, yet its vacuum step lies 0.26 ± 0.05 V from that of the stack with no layer, for an unknown cause. So the zero of these shifts is unsure by about that much, and those from the blank were mostly more negative than the measured ones.", "threshold_shift_of_all_cells_V": {"mean": -0.741, "standard_error": 0.06, "cells": 122, "mean_from_the_stack_with_no_layer": -0.474}, "r2SCAN": {"vacuum_step_hafnia_less_silica_eV": -0.698, "slab_gap_eV": 1.262, "highest_filled_state_shares": {"O": 0.95, "Si": 0.0, "Hf": 0.05, "Po": 0.0, "Ce": 0.0}, "lowest_empty_state_shares": {"O": 0.03, "Si": 0.0, "Hf": 0.0, "Po": 0.0, "Ce": 0.97}, "threshold_shift_V": -0.982, "largest_force_left_eV_per_angstrom": 0.293, "dopants": {"Ce": {"effective_coordination_number": 5.34, "oxygen_bond_angstrom": 2.263, "share_of_its_oxygens_on_Si": 0.4, "share_of_its_oxygens_on_Hf": 0.65}, "Po": {"effective_coordination_number": 3.72, "oxygen_bond_angstrom": 2.086, "share_of_its_oxygens_on_Si": 0.53, "share_of_its_oxygens_on_Hf": 0.4}}, "Si_O_Si_bridges": 37, "oxygens_on_one_Si": 22, "O_O_bonds": 0}, "structure_from_the_learned_potentials": {"cell_angstrom": [10.5, 10.5, 30.0], "elements": "O O Si O O Si O Si Si O O O Si O O O O O O O O O O Si O O O O O Si Si O Si Si O O O O Si O O O O Si Si O Si Si Si O O Si Si O Si O O O Si O O O Si O Si O O Si O O O Si O O Hf O O O Hf O Hf O O O O O O Hf O O Hf O O O O O Hf O Hf O Hf O Hf O Hf Hf O Hf Hf Hf O Hf O O Hf O O Hf O Hf O Hf O O O O O O O O Hf Hf O Hf O O O O Hf O Hf O O O O O O Po O O Ce O O O O Ce Ce O O O Po O Ce O O Po O Po", "tags": "101110010000011110111100011001100101111000100010100000101101001000011010121221211211122112111121122211222212222121212122112212211112111222211212111111111111111111111111", "positions_angstrom": [[2.584, 7.051, 12.404], [4.267, 9.809, 8.988], [10.355, 1.624, 14.463], [9.601, 5.417, 13.496], [6.552, 7.028, 11.364], [1.011, 0.326, 6.94], [6.202, 9.382, 7.067], [6.085, 5.426, 15.814], [4.406, 6.244, 7.409], [1.91, 1.123, 5.839], [3.037, 5.492, 7.8], [6.726, 3.792, 5.38], [10.164, 8.204, 6.828], [1.126, 6.922, 10.267], [5.902, 2.858, 12.809], [0.404, 8.306, 12.58], [9.372, 3.921, 11.298], [7.624, 4.59, 7.798], [2.871, 1.199, 10.122], [4.611, 5.049, 16.384], [7.363, 9.392, 15.226], [2.247, 9.211, 10.705], [8.337, 10.475, 8.058], [10.288, 6.881, 9.369], [7.386, 8.302, 9.106], [1.973, 3.723, 9.584], [10.004, 8.036, 15.581], [5.408, 3.419, 7.661], [9.9, 5.67, 8.363], [1.55, 7.944, 11.47], [3.2, 8.596, 16.285], [10.489, 1.35, 7.646], [3.357, 1.663, 6.366], [1.965, 2.447, 10.638], [8.288, 2.269, 6.726], [0.398, 1.897, 10.728], [2.581, 2.688, 12.123], [1.215, 4.934, 12.018], [7.732, 7.842, 10.632], [9.252, 4.658, 5.876], [2.946, 2.609, 7.647], [0.332, 9.541, 6.214], [9.749, 2.258, 15.782], [2.288, 4.052, 7.975], [7.985, 3.82, 6.407], [8.599, 2.178, 9.362], [9.353, 2.38, 10.776], [4.647, 9.438, 7.446], [2.775, 10.207, 9.529], [0.233, 6.815, 6.193], [1.908, 10.267, 8.165], [6.268, 4.406, 8.651], [8.918, 1.454, 7.964], [4.84, 5.424, 6.043], [7.192, 2.973, 17.356], [10.433, 8.205, 8.442], [4.15, 5.069, 11.746], [6.366, 3.83, 10.153], [7.622, 9.087, 7.721], [9.075, 6.94, 10.448], [4.16, 0.255, 6.593], [5.475, 5.844, 8.618], [10.298, 4.322, 12.57], [4.175, 7.852, 7.199], [10.364, 5.351, 6.831], [8.543, 8.26, 6.668], [1.026, 4.237, 6.974], [2.749, 5.415, 12.478], [2.67, 4.87, 14.023], [4.233, 2.712, 5.449], [8.332, 1.592, 11.768], [5.255, 3.833, 6.065], [6.286, 8.957, 18.51], [6.701, 0.84, 24.56], [4.32, 2.505, 20.17], [6.704, 4.34, 24.57], [1.45, 0.838, 24.561], [0.169, 0.928, 20.937], [2.746, 9.581, 24.192], [8.396, 8.883, 20.389], [4.277, 7.852, 19.374], [9.472, 2.588, 22.801], [3.522, 9.693, 19.16], [6.248, 3.071, 18.74], [5.546, 8.097, 20.911], [9.143, 7.84, 24.613], [6.75, 6.087, 22.608], [0.235, 8.332, 17.546], [1.286, 6.889, 18.432], [6.746, 9.59, 22.603], [8.877, 7.026, 20.125], [2.713, 1.261, 20.579], [1.23, 4.304, 18.706], [2.718, 7.814, 20.712], [6.75, 2.597, 22.606], [2.879, 3.874, 20.649], [2.522, 2.794, 14.148], [1.498, 6.084, 22.608], [2.748, 2.584, 24.194], [6.702, 7.841, 24.562], [6.644, 9.819, 20.406], [5.559, 4.009, 20.952], [7.998, 9.587, 24.187], [4.218, 9.583, 22.801], [0.084, 0.838, 23.087], [7.999, 2.586, 24.191], [0.595, 9.473, 19.242], [7.998, 6.087, 24.194], [2.747, 6.082, 24.196], [0.083, 7.837, 23.088], [3.892, 7.834, 24.619], [2.076, 9.8, 20.532], [3.896, 4.332, 24.62], [7.859, 0.919, 19.848], [5.332, 7.834, 23.091], [0.548, 1.805, 18.449], [4.221, 6.085, 22.808], [9.635, 0.439, 19.174], [1.45, 7.834, 24.564], [0.087, 4.338, 23.091], [0.221, 4.392, 21.005], [0.06, 3.527, 17.174], [9.143, 0.835, 24.612], [9.47, 9.588, 22.795], [7.749, 5.428, 19.953], [3.891, 0.829, 24.614], [1.501, 2.594, 22.607], [8.676, 3.158, 18.048], [6.701, 6.79, 16.428], [4.028, 1.922, 15.037], [1.746, 5.92, 20.346], [5.337, 4.337, 23.095], [6.809, 1.592, 16.602], [1.237, 2.748, 20.351], [1.915, 3.124, 16.212], [4.223, 2.587, 22.807], [1.496, 9.585, 22.605], [9.146, 4.335, 24.614], [5.332, 0.835, 23.089], [8.987, 7.29, 18.154], [7.56, 8.435, 17.089], [1.454, 4.337, 24.569], [9.159, 9.789, 17.564], [9.471, 6.087, 22.804], [3.952, 7.64, 17.339], [0.487, 5.311, 16.19], [6.062, 0.188, 12.891], [6.313, 1.525, 11.395], [9.397, 0.465, 13.825], [0.155, 2.943, 13.439], [0.67, 6.608, 14.481], [7.025, 4.175, 16.28], [0.157, 7.268, 20.882], [5.981, 5.593, 14.191], [3.559, 5.904, 19.218], [5.835, 0.657, 14.971], [2.777, 5.504, 17.216], [1.392, 1.12, 14.622], [4.158, 9.818, 15.818], [1.876, 9.438, 16.834], [7.485, 3.49, 20.406], [5.392, 0.906, 20.952], [2.714, 1.115, 16.966], [2.474, 7.421, 15.405], [3.779, 2.2, 18.244], [8.813, 9.051, 13.569], [8.1, 9.169, 11.554], [6.18, 5.053, 12.19]]}, "structure_after_r2SCAN": {"cell_angstrom": [10.5, 10.5, 30.0], "elements": "O O Si O O Si O Si Si O O O Si O O O O O O O O O O Si O O O O O Si Si O Si Si O O O O Si O O O O Si Si O Si Si Si O O Si Si O Si O O O Si O O O Si O Si O O Si O O O Si O O Hf O O O Hf O Hf O O O O O O Hf O O Hf O O O O O Hf O Hf O Hf O Hf O Hf Hf O Hf Hf Hf O Hf O O Hf O O Hf O Hf O Hf O O O O O O O O Hf Hf O Hf O O O O Hf O Hf O O O O O O Po O O Ce O O O O Ce Ce O O O Po O Ce O O Po O Po", "tags": "101110010000011110111100011001100101111000100010100000101101001000011010121221211211122112111121122211222212222121212122112212211112111222211212111111111111111111111111", "positions_angstrom": [[2.685, 7.276, 12.284], [4.267, 9.809, 8.988], [10.472, 1.91, 14.325], [9.62, 5.654, 13.276], [6.637, 7.105, 11.4], [1.011, 0.326, 6.94], [6.202, 9.382, 7.067], [6.272, 5.808, 15.755], [4.406, 6.244, 7.409], [1.91, 1.123, 5.839], [3.037, 5.492, 7.8], [6.726, 3.792, 5.38], [10.164, 8.204, 6.828], [1.162, 6.987, 10.211], [5.885, 2.907, 12.794], [0.41, 8.408, 12.465], [9.559, 4.103, 11.074], [7.624, 4.59, 7.798], [2.935, 1.285, 10.077], [4.814, 5.47, 16.377], [7.364, 9.804, 15.113], [2.223, 9.352, 10.671], [8.337, 10.475, 8.058], [10.288, 6.881, 9.369], [7.386, 8.302, 9.106], [1.969, 3.773, 9.566], [9.974, 8.498, 15.332], [5.408, 3.419, 7.661], [9.9, 5.67, 8.363], [1.562, 8.063, 11.374], [3.173, 9.028, 15.907], [10.489, 1.35, 7.646], [3.357, 1.663, 6.366], [2.004, 2.505, 10.619], [8.288, 2.269, 6.726], [0.442, 1.934, 10.704], [2.658, 2.84, 12.052], [1.344, 5.156, 11.991], [7.802, 7.946, 10.64], [9.252, 4.658, 5.876], [2.946, 2.609, 7.647], [0.332, 9.541, 6.214], [9.833, 2.588, 15.612], [2.288, 4.052, 7.975], [7.985, 3.82, 6.407], [8.599, 2.178, 9.362], [9.426, 2.517, 10.725], [4.647, 9.438, 7.446], [2.798, 10.291, 9.503], [0.233, 6.815, 6.193], [1.908, 10.267, 8.165], [6.268, 4.406, 8.651], [8.918, 1.454, 7.964], [4.84, 5.424, 6.043], [7.304, 3.292, 17.184], [10.433, 8.205, 8.442], [4.278, 5.276, 11.712], [6.405, 3.883, 10.16], [7.622, 9.087, 7.721], [9.097, 6.963, 10.454], [4.16, 0.255, 6.593], [5.475, 5.844, 8.618], [10.379, 4.557, 12.404], [4.175, 7.852, 7.199], [10.364, 5.351, 6.831], [8.543, 8.26, 6.668], [1.026, 4.237, 6.974], [2.874, 5.66, 12.419], [2.829, 5.175, 13.966], [4.233, 2.712, 5.449], [8.348, 1.928, 11.802], [5.255, 3.833, 6.065], [6.19, 9.555, 18.277], [6.685, 1.616, 24.25], [4.349, 3.228, 19.899], [6.688, 5.115, 24.26], [1.434, 1.614, 24.251], [0.172, 1.676, 20.564], [2.729, 10.356, 23.882], [8.106, 9.069, 20.391], [4.232, 8.635, 19.026], [9.455, 3.363, 22.491], [3.398, 10.505, 18.681], [6.333, 3.469, 18.51], [5.371, 8.847, 20.648], [9.127, 8.615, 24.303], [6.733, 6.862, 22.299], [0.209, 8.909, 17.338], [1.3, 7.501, 18.19], [6.73, 10.365, 22.293], [8.936, 7.414, 20.061], [2.729, 1.993, 20.291], [1.285, 4.872, 18.38], [2.688, 8.671, 20.366], [6.734, 3.372, 22.297], [2.905, 4.622, 20.376], [2.634, 3.101, 14.072], [1.482, 6.86, 22.299], [2.732, 3.359, 23.885], [6.686, 8.617, 24.252], [6.672, 10.41, 20.192], [5.61, 4.708, 20.622], [7.981, 10.362, 23.877], [4.202, 10.358, 22.491], [0.068, 1.613, 22.777], [7.982, 3.361, 23.881], [0.6, 10.26, 18.836], [7.982, 6.862, 23.884], [2.731, 6.857, 23.886], [0.067, 8.612, 22.778], [3.875, 8.609, 24.309], [1.977, 10.597, 20.232], [3.88, 5.108, 24.311], [7.988, 1.356, 19.715], [5.316, 8.61, 22.781], [0.814, 2.402, 18.127], [4.204, 6.86, 22.498], [9.639, 1.245, 18.692], [1.434, 8.609, 24.254], [0.071, 5.113, 22.781], [0.223, 5.22, 20.676], [0.164, 3.989, 16.866], [9.126, 1.61, 24.302], [9.453, 10.364, 22.486], [7.925, 5.773, 19.569], [3.874, 1.604, 24.304], [1.484, 3.369, 22.298], [8.824, 3.222, 17.888], [6.853, 7.22, 16.272], [4.115, 2.337, 15.062], [1.798, 6.736, 20.124], [5.321, 5.112, 22.785], [6.865, 1.984, 16.363], [1.272, 3.522, 20.062], [1.937, 3.581, 15.978], [4.207, 3.362, 22.498], [1.48, 10.36, 22.295], [9.13, 5.111, 24.305], [5.316, 1.61, 22.779], [9.015, 7.883, 18.062], [7.555, 8.915, 17.006], [1.437, 5.112, 24.259], [9.087, 10.357, 17.318], [9.454, 6.862, 22.495], [3.969, 8.182, 17.03], [0.507, 5.783, 15.97], [6.232, 0.261, 12.759], [6.406, 1.671, 11.324], [9.596, 0.703, 13.688], [0.205, 3.196, 13.273], [0.693, 6.934, 14.241], [7.3, 4.609, 16.233], [0.206, 8.109, 20.608], [6.152, 5.844, 14.121], [3.603, 6.662, 19.022], [5.822, 1.035, 14.736], [2.896, 5.986, 17.048], [1.512, 1.452, 14.533], [4.166, 10.191, 15.387], [1.86, 9.854, 16.457], [7.476, 3.938, 20.204], [5.445, 1.635, 20.644], [2.772, 1.534, 17.008], [2.526, 7.773, 15.099], [3.768, 2.999, 17.985], [8.789, 9.378, 13.593], [8.178, 9.28, 11.466], [6.266, 5.205, 12.187]]}, "run_times": ["melt and quench of 2 cells with the learned potential PET-MAD, 64 runs (168 atoms): 2,161 to 6,933 s each on 4 vCPUs (AMD EPYC, Intel Xeon).", "r²SCAN relaxation, 127 runs (168 atoms): 713 to 6,654 s each on 16 vCPUs (AMD EPYC, Intel Xeon).", "HSE06 single point, 4 runs (168 atoms): 959 to 1,657 s each on 16 vCPUs (AMD EPYC, Intel Xeon).", "r²SCAN relaxation, with no result as it passed its time limit: 21,604 s on 16 vCPUs (Intel Xeon)."]}